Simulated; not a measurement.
{"formula": "ScOCl", "space_group": "Pmmn", "property": "Seebeck coefficient against doping and temperature", "of": {"carriers": "holes"}, "method": {"name": "Boltzmann equation at a constant relaxation time, on HSE06's bands with spin–orbit coupling", "program": "The DFT code and BoltzTraP2 26.3.1", "known_error": "In our only tests with gaps over 1 eV in r²SCAN, on three oxides and TiCoSb, whose gaps reach 2.2 eV, it fell short of all 14 measured coefficients, typically by a third. Our tests had bands that were fitted to HSE06's levels at fewer k-points. Our checks add no k-points between the lines that a note describes, so a value can occasionally be off by several times what they show, above all where many bands cross near an edge, as in a supercell."}, "notes": ["Each mass is that of one parabolic band with as many holes and the same conductivity or Seebeck coefficient.", "The values without an axis are for grains of all orientations side by side.", "While one sign of carrier conducts, the coefficient depends on how the relaxation time changes with energy, and not on its length. The second set of values has scattering in proportion to the density of states, which in doped crystals missed measurements by more, nearly always falling short, and sometimes had the wrong sign.", "Doping only moves the Fermi level in the static crystal's bands, which is crude at 10²¹ per cm³. Phonon drag and polarons are left out, and whether the crystal can be so doped or so heated isn't calculated.", "The remaining notes are on the crystal's structure and ground state.", "The gap in r²SCAN+rVV10 is typically 20 to 30% too narrow, by our tests."], "caution": "Some of these results are doubtful; see the notes after them.", "structure": {"origin_choice": 2, "cell": {"a": 3.46, "b": 3.941, "c": 8.097}, "sites": [["Sc", "2a", 0.25, 0.25, 0.1162], ["O", "2b", 0.25, 0.75, 0.0384], ["Cl", "2b", 0.25, 0.75, 0.6606]], "relaxed_in": "r²SCAN+rVV10", "starting_structure": "a calculated one from the Materials Cloud three-dimensional crystals database, as copied in the data set Massive Atomic Diversity"}, "values": {"net_doping_per_cm3": [1e+18, 1e+19, 1e+20, 1e+21], "seebeck_coefficient_microvolt_per_K": {"300 K": [697, 500, 308, 138], "600 K": [801, 602, 405, 216], "900 K": [857, 659, 461, 267]}, "seebeck_coefficient_with_scattering_by_density_of_states_microvolt_per_K": {"300 K": [559, 362, 178, 73], "600 K": [702, 504, 310, 139], "900 K": [778, 579, 382, 197]}, "seebeck_coefficient_by_axis_microvolt_per_K": {"a": {"300 K": [665, 467, 278, 119], "600 K": [785, 587, 391, 207], "900 K": [859, 660, 463, 273]}, "b": {"300 K": [738, 540, 342, 150], "600 K": [805, 607, 409, 212], "900 K": [843, 645, 447, 249]}, "c": {"300 K": [668, 471, 284, 143], "600 K": [840, 642, 446, 268], "900 K": [910, 712, 514, 321]}}, "conductivity_over_relaxation_time_1e18_per_ohm_m_s": {"300 K": [0.014, 0.14, 1.4, 12], "600 K": [0.01, 0.1, 1.0, 9.6], "900 K": [0.0086, 0.086, 0.85, 8.2]}, "conductivity_over_relaxation_time_by_axis_1e18_per_ohm_m_s": {"a": {"300 K": [0.02, 0.2, 1.9, 14], "600 K": [0.012, 0.12, 1.2, 10], "900 K": [0.0096, 0.096, 0.95, 9.0]}, "b": {"300 K": [0.019, 0.19, 1.9, 19], "600 K": [0.016, 0.16, 1.6, 16], "900 K": [0.013, 0.13, 1.3, 12]}, "c": {"300 K": [0.0039, 0.038, 0.35, 2.6], "600 K": [0.0029, 0.029, 0.29, 2.8], "900 K": [0.003, 0.03, 0.3, 3.0]}}, "fermi_level_below_the_valence_band_top_eV": {"300 K": [-0.13, -0.07, -0.01, 0.07], "600 K": [-0.34, -0.22, -0.1, 0.03], "900 K": [-0.58, -0.4, -0.22, -0.03]}, "conductivity_mass_in_electron_masses": {"300 K": [2.0, 2.0, 2.0, 2.4], "600 K": [2.7, 2.7, 2.7, 2.9], "900 K": [3.3, 3.3, 3.3, 3.4]}, "seebeck_mass_in_electron_masses": {"300 K": [4.8, 4.9, 5.1, 5.4], "600 K": [5.4, 5.4, 5.4, 5.5], "900 K": [5.6, 5.6, 5.6, 5.6]}, "highest_power_factor_over_relaxation_time_1e10_W_per_m_K2_s": {"300 K": 23, "600 K": 45, "900 K": 58}, "doping_at_that_power_factor_per_cm3": {"300 K": 8e+20, "600 K": 1e+21, "900 K": 1e+21}, "seebeck_coefficient_at_that_power_factor_microvolt_per_K": {"300 K": 156, "600 K": 216, "900 K": 267}, "gap_of_these_bands_eV": 5.99}, "ground_state": {"method": "r²SCAN+rVV10", "program": "dft", "energy_above_hull_meV_per_atom": 18, "magnetic_order": "none"}, "notes_on_the_results": {"notes": ["HSE06's levels were calculated at every k-point. A rough fit to them, from r²SCAN's bands, served only to choose the first of those k-points.", "The bands have a gap of 5.99 eV, against a gap of 4.77 eV in r²SCAN with spin–orbit coupling.", "Within 0.3 eV of their top, the valence bands have maxima at Γ (one valley), at a point near k = (0.38, 0, 0) (2 valleys, 0.03 eV lower), at the zone-boundary point k = (0.5, 0, 0.5) (one valley, 0.08 eV lower), at Γ (one valley, 0.15 eV lower) and further off at other points. Here k is in the reciprocal axes of the conventional cell. Valleys with a barrier of under 15 meV between them count as one. Where two bands cross, the interpolation can make the crossing look like a valley.", "The sums count the calculated bands' states within 1.2 eV of the band edges, with BoltzTraP2's limit on the Fermi function's argument (fd._FD_XMAX) set to 60. For the second set, our script finds the mean squared velocity at each energy in bins of 0.005 meV, on up to eight randomly shifted k-meshes.", "BoltzTraP2 interpolated the bands from 664 k-points that symmetry leaves distinct, and misses further points near the edges by about 1 meV. The crystal's lattice planes lie up to 8.1 Å apart, so each k-point near a band edge was put on a line of 12 across the zone, at right angles to those planes. As a check, the sums were repeated with lines of half as many, and with a Fourier series that is smoother from one line to the next, each time with other random shifts. That changes the given tables of Seebeck coefficients and conductivities by 2% or less, with a coefficient's size taken as at least 86 μV/K and at most 500.", "The highest power factor is sought among the dopings of 10¹⁷ to 10²¹ per cm³ that give the coefficient the carriers' own sign, and leave the Fermi level within 0.5 eV of the gap. At 600 and 900 K it is still rising at one of those limits.", "The remaining notes are on the crystal's structure and ground state.", "The crystal lies 18 meV per atom above another structure of this formula, one built by analogy with a form of YOCl, in space group R-3m."]}, "run_times": {"this_property": ["r²SCAN single point, 2 runs (6 atoms): 5 s (80 k-points) and 8 s (336 k-points) on 4 vCPUs (AMD EPYC).", "r²SCAN single point with band energies, 2 runs (6 atoms, 80 k-points): 5 s (bands at 4 k-points) and 9 s (bands at 127 k-points) on 4 vCPUs (AMD EPYC).", "r²SCAN+SOC single point with band energies, 2 runs (6 atoms, 80 k-points): 13 s (bands at 72 k-points) and 14 s (bands at 183 k-points) on 16 vCPUs (Intel Xeon).", "r²SCAN+SOC single point with band energies, 4 runs (6 atoms, 80 k-points): from 13 s (bands at 34 k-points) to 20 s (bands at 17 k-points) on 4 vCPUs (Intel Xeon), summing to 62 s.", "Gaussian-process model of a hybrid's correction to the bands, 4 runs: 1 to 3 s each on 4 vCPUs (AMD EPYC), summing to 9 s.", "HSE06+SOC single point with band energies, 3 runs (6 atoms, 64 k-points, light settings): from 66 s (bands at 20 k-points) to 1.9 min (bands at 28 k-points) on 16 vCPUs (Intel Xeon), summing to 4.4 min.", "HSE06+SOC single point with band energies, 4 runs (6 atoms, 64 k-points, light settings): from 60 s (bands at 33 k-points) to 20 min (bands at 309 k-points) on 16 vCPUs (Intel Xeon), summing to 30 min.", "BoltzTraP2, band interpolation and Boltzmann transport, 3 runs (6 atoms, 12 bands): from 40 s (404 irreducible k-points) to 41 s (664 irreducible k-points) on 4 vCPUs (AMD EPYC), summing to 2.0 min.", "BoltzTraP2, band interpolation and search for valleys (6 atoms, 12 bands, 306 irreducible k-points): 5 s on 4 vCPUs (AMD EPYC).", "Together these used 9.4 vCPU-hours."]}}